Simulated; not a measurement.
{"formula": "Mg5Ag6Sn", "space_group": "Cmmm", "property": "orbital make-up of the electronic states", "method": {"name": "r²SCAN, with Löwdin's projections of the states", "program": "our DFT code", "known_error": "In our tests on 61 crystals, our DFT code and VASP agreed within 0.05 eV on a centre and 1 point on a share nine times in ten, but another choice of orbitals often changes a share by 10 to 60% of itself, and typically moves a centre by 0.1 eV, or by 0.3 for an early metal's d and 0.7 for a metal's p."}, "notes": ["Our DFT code projects the states on free atoms' orbitals, made orthogonal by Löwdin's method, and our own script averages over energy, so counts and shares are approximate.", "A shell's centre is the mean energy of the middle 80% of its filled states, over all its element's atoms, and its marks are the means around their 10% and 90% points. Its count includes its share of the bonds, so a formally empty shell has one too.", "Energies are from the Fermi level, and states are counted down to −12 eV, or −17 for Sn 5s and Sn 5p. A shell may have gaps between its marks, so its centre is a mean and needn't be a level. Weight in a distant band can pull a mark far out, and the centre too.", "Densities of states are of both spins, and are converged to about 5%, except beside narrow peaks and in dips. Those at the Fermi level are averaged over about 0.1 eV, so beside a steep edge they take in its tail.", "These states are calculated without spin–orbit coupling, which would split Sn 5p."], "caution": "Some of these results are doubtful; see the notes after them.", "structure": {"cell": {"a": 4.638, "b": 13.946, "c": 6.831}, "sites": [["Mg", "2a", 0, 0, 0], ["Mg", "4i", 0, 0.3313, 0], ["Mg", "4j", 0, 0.3355, 0.5], ["Ag", "4l", 0, 0.5, 0.2305], ["Ag", "8n", 0, 0.171, 0.2469], ["Sn", "2d", 0, 0, 0.5]], "relaxed_in": "r²SCAN", "starting_structure": "a calculated one from the Alexandria database"}, "values": {"filled_shells": {"Ag 4d": {"electrons_per_atom": 9.9, "centre_eV": -5.56, "lower_mark_eV": -6.3, "upper_mark_eV": -4.8}, "Sn 5s": {"electrons_per_atom": 1.7, "centre_eV": -7.76, "lower_mark_eV": -9.6, "upper_mark_eV": -2.3}, "Sn 5p": {"electrons_per_atom": 3.8, "centre_eV": -3.32, "lower_mark_eV": -6.5, "upper_mark_eV": -0.9}}, "states_at_the_fermi_level_per_eV_per_atom": 0.22, "mean_states_per_eV_per_atom_in_ranges_from_the_fermi_level": {"−1.5 to 0 eV": 0.26, "−0.3 to 0 eV": 0.22, "0 to 0.3 eV": 0.24, "0 to 1.5 eV": 0.28}, "shares_at_the_fermi_level_percent": {"Sn 5p": 10, "Ag 4d": 5, "Sn 5s": 3, "the rest": 83}, "states_at_the_fermi_level_per_eV_per_atom_of_its_element": {"Ag 4d": 0.023, "Sn 5s": 0.073, "Sn 5p": 0.26}}, "ground_state": {"method": "r²SCAN", "program": "our DFT code", "energy_above_hull_meV_per_atom": 16, "magnetic_order": "none"}, "notes_on_the_results": {"notes": ["Within 1.5 eV of the Fermi level the density of states, per eV and atom and averaged over about 0.1 eV, is highest (0.35) at +1.35 eV. Within 1.5 eV of the Fermi level it is lowest (0.21) at −0.30 eV.", "The rest of the states lies in shells that aren't named, such as most elements' outer s, or in no orbital, as between the atoms. At the Fermi level it is so large that the named shells are a poor description. Most metals' empty p shells aren't projected on, so their neighbours' counts and shares take in part of that weight."]}, "run_times": {"this_property": ["Our DFT code, r²SCAN single point with density of states (12 atoms, 320 k-points, 2,250-point k-mesh for the density of states): 41 s on 16 vCPUs (AMD EPYC)."]}}